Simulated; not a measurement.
{"formula": "NiFe2O4", "space_group": "Imma", "property": "relaxed structure and ground state", "method": {"name": "revPBE+D3", "program": "dft", "in_general": "The crystal is relaxed with density functional theory in a plane-wave PAW code, using revPBE+D3, with spin. That is revPBE, a GGA functional, with the D3(BJ) correction for dispersion forces. DFT starts from a learned potential's guess (PET-MAD or PET-OMat) where that lies near the starting structure, and from the starting structure too where the guess goes far. A few collinear magnetic orders are tried wherever a moment survives, and the relaxation keeps the starting symmetry unless such an order lowers it. All this is at 0 K, for perfectly ordered crystals, without zero-point energy, spin–orbit coupling or a Hubbard U.", "caveats": ["The ground state's runs didn't search the filling of the open d or f shell, so a state of lower energy, perhaps with a gap, may have been missed.", "The real crystal is a cubic inverse spinel, with Ni and Fe mixed on the octahedral sites. This is an ordered model of it, in Imma, whose a and b axes lie at 45° to the cube's."]}, "caution": "Some of these results are doubtful; see the notes after them.", "structure": {"cell": {"a": 5.871, "b": 5.911, "c": 8.257}, "sites": [["Ni", "4a", 0, 0, 0], ["Fe", "4c", 0.25, 0.25, 0.25], ["Fe", "4e", 0, 0.25, 0.6239], ["O", "8h", 0, 0.0113, 0.2485], ["O", "8i", 0.2405, 0.25, 0.0071]], "relaxed_in": "revPBE+D3", "starting_structure": "a calculated one from the Materials Project", "before_relaxation": {"space_group": "Imma", "cell": {"a": 5.878, "b": 5.881, "c": 8.26}, "sites": [["Ni", "4a", 0, 0, 0], ["Fe", "4c", 0.25, 0.25, 0.25], ["Fe", "4e", 0, 0.25, 0.6225], ["O", "8h", 0, 0.0135, 0.2477], ["O", "8i", 0.2404, 0.25, 0.0084]]}}, "values": {"volume_Å3_per_atom": 10.24, "density_g_per_cm3": 5.43, "formation_energy_eV_per_atom": -1.12, "band_gap_eV": 0.0, "magnetic_order": "ferrimagnetic", "net_spin_moment_μB_per_formula_unit": 1.98, "largest_atomic_spin_moment_μB": 3.55}, "notes_on_the_results": {"notes": ["Relaxed NiFe₂O₄: space group Imma, 14 atoms in the primitive cell, 10.24 Å³ per atom, 5.43 g/cm³", "Neighbours: Ni has 6 O at 2.05 Å [NiO₆ octahedron]. Fe1 has 6 O (2 at 2.01 and 4 at 2.04 Å) [FeO₆ octahedron]. Fe2 has 4 O at 1.87 Å [FeO₄ tetrahedron]. O1 has 3 Fe (1 at 1.87 and 2 at 2.04 Å) and 1 Ni at 2.05 Å. O2 has 2 Fe at 1.87 and 2.01 Å and 2 Ni at 2.05 Å. The shortest Ni–Fe distance is 2.93 Å, Fe–Fe 2.94 Å and Ni–Ni 2.96 Å.", "Formation energy: −1.120 eV per atom, from ferromagnetic fcc Ni (space group Fm-3m), ferromagnetic bcc Fe (space group Im-3m) and O₂ molecules.", "D3's coefficients for Fe aren't steady in this crystal. As its lengths go from 85% to 102%, their change moves D3's energy by 106 meV per atom, by the program s-dftd3. In our tests of HSE06+D3, crystals in which it moved by over 8 meV per atom typically came out 2% larger in volume than in r²SCAN+rVV10, and others 3% smaller. So this cell and its energy may be false.", "Magnetism: ferrimagnetic, with a net moment of 1.98 μB per formula unit (μ₀M = 0.323 T). Spins are parallel out to 2.96 Å, and opposed in all of the Fe1–Fe2 pairs at 3.42 Å and in all of the Fe2–Ni pairs at 3.44 Å. The moments within atomic spheres, whose radii are about 0.4 of each atom's shortest bond and so grow with it, are Ni 1.40, Fe1 3.55, Fe2 −3.19, O1 0.11, O2 0.07 μB.", "This is the lowest state found from 33 collinear starts. On one structure close to the final one, rougher runs with fewer k-points give the states these energies in meV per Ni or Fe atom, by the share of pairs that are opposed: this order (none of Fe1–Ni at 2.93 Å, none of Ni–Ni at 2.96 Å and all of Fe1–Fe2 at 3.42 Å), −444; all of Fe1–Ni at 2.93 Å, none of Ni–Ni at 2.96 Å and all of Fe1–Fe2 at 3.42 Å, −302; half of Fe1–Ni at 2.93 Å, all of Ni–Ni at 2.96 Å and none of Fe1–Fe2 at 3.42 Å, −290; Fe opposed to Ni (all of Fe1–Ni at 2.93 Å, none of Ni–Ni at 2.96 Å and none of Fe1–Fe2 at 3.42 Å) (1.3 to 3.2 μB on Fe), −207; parallel, 0. With each relaxed and with the full k-points, this state lies 124 meV per Ni or Fe atom below the state that parallel spins led to. The list leaves out further states, from −282 up.", "Band gap (revPBE+D3): none, as the valence and conduction bands overlap, by at least 0.12 eV. The density of states at the Fermi level, averaged over about 0.1 eV, is 0.06 per eV per atom. Its spin polarisation is 1%, in favour of the minority spin. It isn't a half-metal: the minority spin has a gap of 0.15 eV, but the Fermi level lies 0.05 eV above it."], "on_the_method": {"caveats": ["D3's coefficients for Fe aren't steady in this crystal. As its lengths go from 85% to 102%, their change moves D3's energy by 106 meV per atom, by the program s-dftd3. In our tests of HSE06+D3, crystals in which it moved by over 8 meV per atom typically came out 2% larger in volume than in r²SCAN+rVV10, and others 3% smaller. So this cell and its energy may be false.", "D3's coefficients change steeply with this crystal's size, which may have given it a false cell, energy, modulus or magnetic order."]}}, "run_times": {"this_calculation": ["revPBE+D3 single point, 35 runs: from 5 s (14 atoms, 5×5×5 k-mesh, light settings) to 3.0 min (14 atoms, 5×5×5 k-mesh, spin-polarised, light settings) on 4 vCPUs (Intel Xeon), summing to 32 min.", "revPBE+D3 single point, 9 runs (14 atoms, spin-polarised): from 20 s to 73 s (both of those: 576 k-points) on 16 vCPUs (Intel Xeon), summing to 6.3 min.", "revPBE+D3 relaxation, 8 runs (14 atoms, spin-polarised): from 37 s (5×5×5 k-mesh, 2 steps) to 4.1 min (5×5×5 k-mesh, 11 steps) on 16 vCPUs (Intel Xeon), summing to 17 min.", "revPBE+D3 single point with band energies, 6 runs (14 atoms, 576 k-points, spin-polarised): from 27 s (bands at 10 k-points) to 58 s (bands at 407 k-points) on 16 vCPUs (Intel Xeon), summing to 4.3 min.", "s-dftd3, D3 dispersion energies at several volumes (14 atoms): 1 s on 4 vCPUs (AMD EPYC).", "Together these used 9.5 vCPU-hours."]}}